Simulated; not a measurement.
{"formula": "Ba0.892Sr0.108O", "space_group": "Fm-3m", "property": "random alloy", "of": {"alloy": "Ba1-xSrxO", "x": 0.108}, "method": {"name": "r²SCAN on a special quasirandom cell of 130 atoms, at 0 K and without the entropy of mixing; the gap is HSE06's without spin–orbit coupling, self-consistent on one k-point, plus what a dense mesh adds in the end members, and with degenerate band edges averaged", "program": "The DFT code, and icet 4.0 for the arrangement", "known_error": "In our tests on 150 semiconductors to which it gave 1 to 4 eV, HSE06 missed the measured gap by 0.3 eV on average, and was up to about 1 eV too narrow in ionic ones; in 15 alloys, mostly of tetrahedral semiconductors, its bowing was 0.2 eV off on average."}, "notes": ["The gap with spin–orbit coupling is HSE06's, less the 0.04 eV that the coupling takes from the end members' gaps in r²SCAN, in proportion.", "The distances are means over each shared site's 6 nearest atoms.", "The formation energy is relative to bcc Ba, fcc Sr (ferromagnetic in r²SCAN, unlike the real metal; the moments lower it by about 8 meV per atom) and O₂ molecules.", "Our list of phases has no other structure of this formula, so none was compared."], "structure": {"cell": {"a": 5.505}, "sites": [[{"Ba": 0.892, "Sr": 0.108}, "4a", 0, 0, 0], ["O", "4b", 0.5, 0.5, 0.5]], "relaxed_in": "r²SCAN", "starting_structure": "one between the relaxed BaO and SrO, both begun in the structure of BaO, which is a measured one from the Crystallography Open Database"}, "values": {"band_gap_eV": 3.43, "band_gap_with_spin_orbit_eV": 3.39, "gap_type": "direct", "valence_top_at": "X", "conduction_bottom_at": "X", "bowing_at_this_x_eV": 0.64, "end_members_gaps_in_this_structure_eV": {"BaO": 3.32, "SrO": 4.79}, "mixing_energy_meV_per_atom": 8.9, "interaction_parameter_eV_per_shared_site": 0.184, "formation_energy_eV_per_atom": -2.774, "density_g_per_cm3": 5.89, "volume_Å3_per_atom": 20.85, "volume_above_vegards_law_percent": 0.1, "mean_nearest_neighbour_distances_Å": {"Ba–O": 2.76, "Sr–O": 2.66}}, "ground_state": {"method": "r²SCAN", "program": "dft", "energy_above_hull_meV_per_atom": 9}, "notes_on_the_results": {"notes": ["The bowing is of the gap at X, which is 3.32 eV in BaO and 4.89 in SrO.", "The structure is the supercell's average, in BaO's symmetry, and the atoms lie up to 0.16 Å from its sites. A learned potential took the relaxation's first steps, and DFT finished it."]}, "run_times": {"this_property": ["The learned potential PET-MAD, first guess at the structure, which DFT may not use, 2 runs (2 atoms): 9 to 14 s each on 4 vCPUs (AMD EPYC).", "r²SCAN single point, 6 runs (2 atoms): from 4 s (6×6×6 k-mesh, spin-polarised) to 7 s (520 k-points) on 4 vCPUs, summing to 29 s.", "r²SCAN relaxation, 2 runs (2 atoms, 4 steps): 4 s (7×7×7 k-mesh) and 5 s (6×6×6 k-mesh) on 4 vCPUs.", "r²SCAN relaxation (130 atoms, 2×2×2 k-mesh, 6 steps): 2.8 min on 16 vCPUs (AMD EPYC).", "r²SCAN single point with band energies, 8 runs (2 atoms): from 4 s (6×6×6 k-mesh, bands at 17 k-points) to 5 s (6×6×6 k-mesh, bands at 68 k-points) on 4 vCPUs, summing to 33 s.", "r²SCAN single point with band energies (130 atoms, 1 k-point, bands at 3 k-points): 39 s on 16 vCPUs (AMD EPYC).", "The learned potential PET-MAD, relaxations of the shaken end members, with the choice of their supercell (130 atoms): 64 s on 4 vCPUs (AMD EPYC).", "HSE06 single point with band energies, 4 runs (2 atoms, bands at 2 k-points): from 4 s (5×5×5 k-mesh) to 8 s (65 k-points) on 16 vCPUs (AMD EPYC), summing to 23 s.", "icet and the learned potential PET-MAD, search for a special quasirandom structure, and its relaxation to start DFT from (130 atoms): 56 s on 4 vCPUs (AMD EPYC).", "r²SCAN+SOC single point with band energies, 2 runs (2 atoms, 65 k-points, bands at 2 k-points): 5 to 6 s each on 4 vCPUs (AMD EPYC).", "HSE06 single point with unfolded bands (130 atoms, 1 k-point, bands at 1 k-point): 16 min on 32 vCPUs (AMD EPYC).", "Together these used 9.7 vCPU-hours.", "Its runs, timed or not, include those on its pure end members."]}}